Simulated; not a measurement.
{"formula": "ZrCuZn2", "space_group": "F-43m", "property": "optical response and colour of a metal", "method": {"name": "r²SCAN", "program": "dft", "known_error": "In our tests on 21 metals, its reflectance near 633 nm missed the measured one by 4 percentage points in the median, but by 19 to 28 in copper, TiN and AuAl₂, and in an earlier test by 38 in VN."}, "notes": ["The spectrum is that of independent particles, without local fields or spin–orbit coupling. The free electrons' damping isn't calculated, but taken as 0.1 eV. The transitions between bands are smeared by 0.1 eV, and their lifetimes, which would smooth peaks and dips, are left out.", "A reflectance is a flat surface's at normal incidence, and the colour is that of its mirror reflection in daylight. They and ε are means over polarisations. The film is free-standing and has that mean ε, and the sunlight is AM1.5G. The sphere is far smaller than the wavelength, and a value for a range is a mean over photon energy. The dip is the lowest clear local minimum from 390 to 750 nm, and its place is only rough.", "r²SCAN puts the filled d bands of Cu too high, so any transitions from them begin too low, in a true metal by some tenths of an eV.", "The lowest plasmon is taken as the first energy at which ε₁ rises through zero with an ε₂ under 2, or under 5 if that zero is sharp. The strongest peak of energy loss can lie far higher. Over 8 eV ε₁ often grazes zero, so the plasmon can be many eV wide, and another zero could have counted. Its energy hasn't been tested against measurement."], "structure": {"cell": {"a": 6.242}, "sites": [["Zr", "4a", 0, 0, 0], ["Cu", "4c", 0.25, 0.25, 0.25], ["Zn", "4b", 0.5, 0.5, 0.5], ["Zn", "4d", 0.75, 0.75, 0.75]], "relaxed_in": "r²SCAN", "starting_structure": "a calculated one from the Open Quantum Materials Database"}, "values": {"unscreened_plasma_energy_of_free_electrons_eV": 5.35, "lowest_plasmon_eV": 14.34, "interband_onset_eV": 0.63, "reflectance_percent": {"450 nm": 42, "550 nm": 45, "633 nm": 53, "650 nm": 54}, "permittivity_at_633_nm": {"ε1": -0.08, "ε2": 20}, "dip_in_reflectance": {"wavelength_nm": 490, "reflectance_percent": 40}, "interband_ε2": {"0.5 eV": 0.2, "0.75 eV": 2.9, "1 eV": 8.2, "1.25 eV": 14, "1.5 eV": 19, "2 eV": 18, "3 eV": 15, "5 eV": 14}, "plasmonic_quality_−ε1/ε2_at_633_nm": 0.0, "colour_CIELAB": {"L*": 74, "a*": 6, "b*": 5, "C*": 8}, "sunlight_absorbed_by_an_opaque_piece_percent": 49, "daylight_through_a_10_nm_film_percent": 31, "absorption_of_a_small_sphere_in_water_um2_per_um3": {"400 to 700 nm": 14, "700 to 1350 nm": 6.7}, "mean_interband_ε2_from_800_to_2500_nm": 9.0}, "ground_state": {"method": "r²SCAN", "program": "dft", "energy_above_hull_meV_per_atom": 54, "magnetic_order": "none"}, "notes_on_the_results": {"notes": ["The mean ε₁ first rises through zero at 1.03 eV, but with an ε₂ of 11 that is too damped to count as a plasmon. The lowest zero that is sharp, or has little loss, is the plasmon at 14.34 eV.", "Up to 8 eV, the mean ε₂ of the transitions between bands has local peaks of 22 at 1.7 eV, 16 at 3.0 eV, 16 at 4.0 eV and 15 at 5.1 eV. It first reaches 1 at 0.63 eV. A clear window, in which it stays under 1 just above the plasmon, is looked for only where the plasmon lies under 5 eV.", "Between 0.5 and 5 eV, a small sphere of it in water absorbs with its most prominent peak at 3.37 eV, where its cross-section for each volume is 29 μm² per μm³ and ε is 1.1 + 11i. The sphere's plasmon needs ε₁ near −3.5 and a small ε₂.", "The remaining notes are on the crystal's structure and ground state.", "Another structure of this formula, one from Alexandria in space group Cmcm, lies 31 meV per atom below the crystal."]}, "run_times": {"this_property": ["r²SCAN single point with independent-particle optics (4 atoms, 1,024 k-points, 53 bands, k·p interpolation between the k-points): 21 s on 4 vCPUs (Intel Xeon)."]}}